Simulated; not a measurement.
{"formula": "Mg2MnVN4", "space_group": "Pmn2_1", "property": "band gap", "method": {"name": "HSE06, without phonons or spin–orbit coupling", "program": "dft", "known_error": "In our tests HSE06 left no gap in two magnets that are measured to have one of about 1 eV or more."}, "notes": ["The calculation keeps the crystal's symmetry, so it could miss a gap that needs orbitals or charges to order, or atoms to pair.", "The remaining notes are on the crystal's structure and ground state.", "r²SCAN can give a metal moments that are too large, or that the real one lacks, and can choose the wrong order."], "caution": "The crystal's structure or ground state is in some doubt; see the notes after the results.", "structure": {"cell": {"a": 6.622, "b": 5.721, "c": 4.964}, "sites": [["Mg", "4b", 0.2498, 0.1718, 0], ["Mn", "2a", 0, 0.6681, 0.006], ["V", "2a", 0, 0.3384, 0.5152], ["N", "2a", 0, 0.3523, 0.8737], ["N", "2a", 0, 0.6398, 0.3911], ["N", "4b", 0.2353, 0.1875, 0.427]], "relaxed_in": "r²SCAN", "starting_structure": "a calculated one from the Alexandria database"}, "values": {"band_gap_eV": 0.0}, "ground_state": {"method": "r²SCAN", "program": "dft", "energy_above_hull_meV_per_atom": 93, "band_gap_eV": 0.0, "magnetic_order": "antiferromagnetic", "kind_of_order_is_decided_in_this_method": false}, "notes_on_the_results": {"notes": ["The remaining notes are on the crystal's structure and ground state.", "The magnetic order is undecided, since the lowest states are too close to rank with confidence.", "Without a U, r²SCAN may turn an insulating nitride with moments into a metal: in our tests HSE06 opened a gap of over 0.3 eV in 12 of 40 such metals."]}, "run_times": {"this_property": ["HSE06 single point, 2 runs (32 atoms, 48 k-points, spin-polarised): 74 to 84 s each on 32 vCPUs (AMD EPYC).", "PBEsol+U single point, 2 runs (32 atoms, 8 k-points, spin-polarised): 12 to 15 s each on 4 vCPUs (AMD EPYC).", "PBEsol+U search for the lowest filling of the orbitals (32 atoms, 8 k-points, spin-polarised, light settings): 17 s on 4 vCPUs (AMD EPYC).", "Together these used 87 vCPU-minutes."]}}